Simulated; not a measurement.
{"series": "The resistance of grain boundaries in Al (fcc): the misorientation of the (113) twin, on other planes through [1-10]", "what_changes": "the plane's inclination to (113). A member keeps its usual name, which may be another description of the same boundary.", "about": "These values are gathered from the members' own records, and the series may have further members that aren't given here. A pair of members is compared in the methods that have both. The methods disagree on it if two put it in opposite orders, each by more than any stated margin, and it's otherwise too close to tell if one is within that margin. Signs are counted likewise. A percentage is null where the mean size is within the margin. Agreement between methods doesn't show that they're right.", "quantities": [{"quantity": "the specific resistance at 300 K, in fΩ m²", "methods_and_checks": ["Landauer transmission from plane-wave DFT, in r²SCAN, PBEsol and LAK (the meta-GGA of Lebeda, Aschebrock and Kümmel), across one flat, ordered boundary that r²SCAN relaxed from potentials' proposals. The resistance leaves out the perfect crystals' ballistic one. This method missed its lab check. As a share of what measured polycrystals show for each boundary crossed, which is itself uncertain by up to twofold, the median resistance of clean coincidence boundaries was about 90% in Al, 20% in Cu and 20% in Ni. Against less certain measurements it was about 50% in Au and 80% in Mo. Aluminium's coherent twin resisted 9 times as much as in its one measurement, in each of two programs. Earlier studies by this method missed too, as real boundaries in bulk metals resisted more than the calculated ones."], "members": [{"member": "Σ11 (113)[1-10] symmetric tilt boundary, at 0°", "r²SCAN": 0.348, "PBEsol": 0.291, "LAK": 0.362}, {"member": "Σ11 (554)/(-1-18)[1-10] asymmetric tilt boundary, at 35.3°", "r²SCAN": 0.39, "PBEsol": 0.341, "LAK": 0.404}, {"member": "Σ11 (995)/(-3 -3 13)[1-10] asymmetric tilt boundary, at 43.3°", "note": "A lower candidate was set aside, since its grains had distorted to their middles or its relaxation hadn't ended.", "r²SCAN": 0.404, "PBEsol": 0.354, "LAK": 0.418}, {"member": "Σ11 (441)/(-2-25)[1-10] asymmetric tilt boundary, at 54.7°", "note": "A lower candidate was set aside, since its grains had distorted to their middles or its relaxation hadn't ended.", "r²SCAN": 0.421, "PBEsol": 0.365, "LAK": 0.436}, {"member": "Σ11 (77-1)/(-5-57)[1-10] asymmetric tilt boundary, at 70.5°", "r²SCAN": 0.409, "PBEsol": 0.35, "LAK": 0.425}, {"member": "Σ11 (332)[1-10] symmetric tilt boundary, at 90°", "r²SCAN": 0.366, "PBEsol": 0.31, "LAK": 0.38}], "agreement": {"margin": 0.005, "all methods": {"on_each_member's_sign": {"agree": 6, "disagree": 0}, "on_each_pair's_order": {"agree": 14, "disagree": 0, "too_close_to_tell": 1}}, "PBEsol against r²SCAN": {"on_each_member's_sign": {"agree": 6, "disagree": 0}, "on_each_pair's_order": {"agree": 14, "disagree": 0, "too_close_to_tell": 1}, "mean_difference": -0.0545, "mean_absolute_difference_as_percent_of_the_mean_size": 14.0, "mean_absolute_difference_in_changes_between_members_as_percent_of_their_mean_size": 14.0}, "LAK against r²SCAN": {"on_each_member's_sign": {"agree": 6, "disagree": 0}, "on_each_pair's_order": {"agree": 14, "disagree": 0, "too_close_to_tell": 1}, "mean_difference": 0.0145, "mean_absolute_difference_as_percent_of_the_mean_size": 3.7, "mean_absolute_difference_in_changes_between_members_as_percent_of_their_mean_size": 2.6}}}]}